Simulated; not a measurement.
{"material": "amorphous SiO₂/largely crystalline HfO₂ with an oxide layer of 75% Sn and 25% C", "family": "dipole layers between amorphous silica and largely crystalline hafnia", "design": {"dopant": "C", "codopant": "Sn", "share": 75}, "added_cations_1e14_per_cm2": {"C": 1.81, "Sn": 5.44}, "method": "Learned potentials made this structure. NEP89 quenched the two films, and PET-MAD relaxed them, and then, with every mass set to 25 u, melted the middle of the stack at 5000 K, held it at 3200 K for 4.5 ps, cooled it to 1400 K in 9 ps and then to 100 K, and relaxed it. r²SCAN at 500 eV (PAW, Γ point, dipole correction) then relaxed it for up to 12 steps, towards 0.12 eV/Å. Atoms tagged 0 stayed where the potentials put them, and those tagged 2 moved as one body. The undoped stacks' and crystalline oxides' values were calculated beforehand in the DFT code, with the same PAW files. A threshold shift is the vacuum step of a blank, which is the same stack with a layer of HfO₂, less this stack's. In trials with C alone, no chain of bonds joined the silica to the hafnia in 12 of 16 cells. The shift of such a cell is that of two separate faces with the oxide between them, and not of a bonded gate stack. About half of the carbon was free CO₂.", "check_against_measurements": "This method missed its check: for six elements, differences between mean shifts were 0.32 V off, where 0.25 was allowed and predicting no change gives 0.44. That supports a large change's direction, and not its size. The other quantities are unchecked. No measured shift was compared for C. No measured shift was compared for Sn.", "limits": "There is no silicon channel, gate metal or fixed charge, and the layer was put at the interface by hand. The potentials have no explicit long-range electrostatics. PET-MAD's energies favour large dipoles more than r²SCAN's do, so it probably exaggerates differences between layers. The slab's free faces can set its gap. The melt's height is fixed by an assumed volume for each oxide, which the added thickness mostly repeats.", "note": "This is one small glass. Its step scatters from glass to glass by 0.6 to 1.2 V, depending on the layer, so only the mean of many is a prediction. A state's shares are as the DFT code divides it among the atoms, and another division would give other shares.", "zero_of_the_shifts": "The blank only adds HfO₂ to HfO₂, which should shift nothing, yet its vacuum step lies 0.26 ± 0.05 V from that of the stack with no layer, for an unknown cause. So the zero of these shifts is unsure by about that much, and those from the blank were mostly more negative than the measured ones. This layer's mean shift is negative from the blank and positive from the stack with no layer, so the calculation doesn't show which way it moves a threshold.", "threshold_shift_of_all_cells_V": {"mean": -0.036, "standard_error": 0.083, "cells": 109, "mean_from_the_stack_with_no_layer": 0.243}, "r2SCAN": {"vacuum_step_hafnia_less_silica_eV": -0.459, "slab_gap_eV": 2.401, "highest_filled_state_shares": {"O": 0.95, "Si": 0.0, "Hf": 0.04, "Sn": 0.01, "C": 0.0}, "lowest_empty_state_shares": {"O": 0.58, "Si": 0.04, "Hf": 0.01, "Sn": 0.35, "C": 0.01}, "threshold_shift_V": -1.086, "largest_force_left_eV_per_angstrom": 0.11, "dopants": {"C": {"effective_coordination_number": 2.46, "oxygen_bond_angstrom": 1.217, "share_of_its_oxygens_on_Si": 0.0, "share_of_its_oxygens_on_Hf": 0.6}, "Sn": {"effective_coordination_number": 4.37, "oxygen_bond_angstrom": 1.992, "share_of_its_oxygens_on_Si": 0.33, "share_of_its_oxygens_on_Hf": 0.48}}, "Si_O_Si_bridges": 44, "oxygens_on_one_Si": 8, "O_O_bonds": 0}, "structure_from_the_learned_potentials": {"cell_angstrom": [10.5, 10.5, 30.0], "elements": "O Si Si Si O O O Si O O O O O O O Si O O Si Si O O Si O O Si O O Si O Si O Si O Si O O O Si O O O O O Si Si O O O Si O O O O Si O O Si O O O O O Si O Si O Si Si Si O O O O O Hf O Hf O O Hf Hf Hf Hf Hf O O O Hf O O O O Hf O Hf O O O O O O O O O O O O O Hf O Hf Hf O Hf Hf O O O O Hf Hf O O O Hf O O Hf O Hf Hf Hf O O O Hf O O O O Hf O O Sn O O Sn O O O O O O O C O Sn O Sn Sn O O O O O C Sn", "tags": "111010100110101011000100100011101000011111101111011010101000010100111010111121111111212121222221221212221222122122211111211122211122221122122121111111111111111111111111", "positions_angstrom": [[2.915, 6.786, 14.37], [6.742, 9.66, 10.648], [4.064, 6.96, 13.26], [6.634, 8.382, 7.673], [4.688, 4.058, 10.996], [3.826, 2.789, 8.988], [7.832, 0.362, 10.771], [9.465, 2.589, 8.44], [0.504, 2.255, 7.977], [7.421, 4.676, 14.348], [0.553, 0.525, 12.455], [0.215, 10.23, 7.934], [7.118, 8.596, 11.804], [9.564, 5.928, 6.253], [5.292, 10.237, 11.183], [0.152, 10.073, 6.299], [2.648, 2.37, 11.454], [6.819, 2.671, 10.39], [8.408, 1.641, 6.004], [4.251, 2.934, 7.448], [5.741, 6.997, 7.675], [2.867, 10.233, 12.03], [5.97, 5.375, 7.596], [7.142, 5.053, 6.532], [6.897, 4.948, 11.735], [5.689, 0.572, 6.266], [8.088, 7.968, 7.13], [10.138, 7.206, 8.564], [1.907, 0.927, 11.544], [3.599, 6.714, 11.714], [6.225, 4.164, 10.501], [8.391, 1.663, 7.639], [2.254, 6.071, 11.091], [6.766, 9.087, 9.115], [2.854, 0.858, 6.312], [1.548, 0.157, 5.639], [4.211, 0.313, 5.596], [1.303, 0.697, 10.105], [10.426, 7.541, 10.131], [5.239, 5.898, 13.554], [2.392, 4.727, 10.192], [8.652, 2.478, 12.339], [1.521, 7.226, 10.234], [4.683, 4.481, 7.149], [10.353, 9.496, 12.272], [4.383, 10.063, 12.524], [4.657, 0.72, 13.644], [9.414, 2.306, 9.998], [3.076, 2.492, 6.386], [5.781, 1.794, 14.209], [9.712, 6.653, 11.35], [6.43, 4.784, 9.031], [10.128, 9.077, 10.705], [9.149, 4.119, 8.044], [6.289, 4.681, 13.236], [2.651, 0.53, 7.922], [4.642, 8.575, 13.248], [9.586, 7.378, 7.03], [9.504, 0.503, 5.605], [8.792, 3.213, 5.605], [6.974, 1.133, 5.415], [1.334, 5.671, 12.373], [6.045, 9.573, 6.76], [3.348, 3.433, 10.39], [5.433, 1.809, 7.302], [8.686, 4.574, 6.55], [10.252, 6.134, 14.273], [8.137, 1.934, 10.907], [0.078, 6.64, 12.768], [1.196, 0.878, 8.556], [5.683, 3.135, 13.289], [10.424, 8.464, 6.133], [10.243, 0.227, 18.948], [8.435, 7.082, 17.196], [1.447, 2.548, 20.912], [6.678, 9.088, 20.471], [10.234, 1.226, 22.77], [3.348, 3.739, 20.439], [4.938, 10.33, 20.488], [8.545, 5.057, 20.71], [8.56, 6.558, 19.151], [10.314, 4.015, 20.323], [10.221, 9.243, 20.495], [4.852, 0.822, 18.778], [6.734, 5.005, 24.158], [10.157, 1.722, 15.32], [4.985, 8.957, 24.523], [6.169, 2.554, 18.728], [4.985, 7.589, 23.052], [1.73, 5.021, 20.227], [3.229, 3.755, 22.572], [6.733, 6.473, 22.764], [10.237, 3.754, 22.575], [10.233, 5.004, 24.161], [3.232, 1.225, 22.767], [6.804, 3.514, 17.066], [4.981, 3.708, 24.523], [1.486, 8.954, 24.524], [1.199, 3.994, 15.856], [10.233, 6.473, 22.768], [7.105, 4.984, 18.695], [1.486, 3.707, 24.535], [1.483, 0.896, 24.585], [8.483, 0.9, 24.584], [1.476, 10.3, 20.814], [8.48, 6.152, 24.582], [6.741, 3.752, 22.575], [4.985, 0.898, 24.577], [3.324, 2.326, 18.998], [4.984, 2.339, 23.051], [6.741, 9.002, 22.569], [1.56, 1.159, 19.346], [1.483, 7.588, 23.05], [1.482, 6.15, 24.582], [8.484, 7.591, 23.05], [1.385, 6.661, 19.006], [5.064, 2.736, 21.026], [8.438, 10.293, 20.74], [9.093, 9.88, 13.278], [1.522, 7.778, 20.867], [10.234, 10.251, 24.155], [3.268, 8.942, 20.43], [4.829, 10.178, 17.036], [4.982, 7.902, 21.03], [3.235, 6.474, 22.768], [6.736, 10.254, 24.154], [10.236, 9.003, 22.568], [6.794, 10.436, 18.8], [6.738, 3.885, 20.361], [8.473, 7.812, 20.888], [1.483, 2.341, 23.059], [8.486, 2.343, 23.057], [3.233, 10.25, 24.154], [8.489, 3.708, 24.534], [0.287, 2.801, 18.645], [10.259, 7.891, 19.018], [3.232, 5.003, 24.159], [6.737, 1.225, 22.764], [8.457, 2.578, 20.544], [4.985, 6.15, 24.585], [8.487, 8.957, 24.525], [5.219, 6.472, 18.324], [3.233, 9.002, 22.567], [6.628, 7.571, 19.096], [9.085, 1.344, 13.821], [2.033, 10.217, 15.067], [5.284, 8.008, 16.69], [10.141, 3.162, 16.775], [0.572, 8.218, 12.946], [10.216, 5.353, 18.793], [7.856, 7.384, 14.214], [5.836, 2.277, 15.742], [8.426, 2.144, 17.452], [8.609, 4.384, 16.476], [1.799, 1.15, 16.87], [5.455, 9.23, 16.442], [5.88, 5.374, 16.61], [7.135, 9.074, 13.748], [6.282, 9.637, 15.511], [8.406, 1.073, 19.148], [1.443, 5.867, 15.356], [3.415, 7.374, 18.972], [7.122, 0.825, 13.866], [4.762, 5.005, 19.719], [1.693, 6.68, 17.056], [3.014, 10.281, 18.856], [1.915, 0.423, 15.967], [7.736, 6.119, 15.7]]}, "structure_after_r2SCAN": {"cell_angstrom": [10.5, 10.5, 30.0], "elements": "O Si Si Si O O O Si O O O O O O O Si O O Si Si O O Si O O Si O O Si O Si O Si O Si O O O Si O O O O O Si Si O O O Si O O O O Si O O Si O O O O O Si O Si O Si Si Si O O O O O Hf O Hf O O Hf Hf Hf Hf Hf O O O Hf O O O O Hf O Hf O O O O O O O O O O O O O Hf O Hf Hf O Hf Hf O O O O Hf Hf O O O Hf O O Hf O Hf Hf Hf O O O Hf O O O O Hf O O Sn O O Sn O O O O O O O C O Sn O Sn Sn O O O O O C Sn", "tags": "111010100110101011000100100011101000011111101111011010101000010100111010111121111111212121222221221212221222122122211111211122211122221122122121111111111111111111111111", "positions_angstrom": [[3.097, 6.698, 14.225], [6.886, 9.642, 10.639], [4.271, 6.92, 13.172], [6.634, 8.382, 7.673], [4.789, 3.954, 11.019], [3.826, 2.789, 8.988], [8.001, 0.317, 10.746], [9.465, 2.589, 8.44], [0.504, 2.255, 7.977], [7.709, 4.556, 14.193], [0.746, 0.416, 12.462], [0.215, 10.23, 7.934], [7.3, 8.487, 11.692], [9.564, 5.928, 6.253], [5.496, 10.252, 11.242], [0.152, 10.073, 6.299], [2.704, 2.362, 11.462], [6.945, 2.625, 10.403], [8.408, 1.641, 6.004], [4.251, 2.934, 7.448], [5.741, 6.997, 7.675], [3.075, 10.234, 11.98], [5.97, 5.375, 7.596], [7.142, 5.053, 6.532], [7.015, 4.903, 11.683], [5.689, 0.572, 6.266], [8.088, 7.968, 7.13], [10.138, 7.206, 8.564], [2.041, 0.879, 11.527], [3.786, 6.692, 11.622], [6.308, 4.105, 10.488], [8.391, 1.663, 7.639], [2.408, 6.076, 11.037], [6.766, 9.087, 9.115], [2.854, 0.858, 6.312], [1.548, 0.157, 5.639], [4.211, 0.313, 5.596], [1.382, 0.684, 10.099], [10.529, 7.49, 10.122], [5.476, 5.898, 13.511], [2.534, 4.732, 10.147], [8.892, 2.408, 12.34], [1.633, 7.198, 10.168], [4.683, 4.481, 7.149], [10.528, 9.419, 12.284], [4.565, 10.048, 12.557], [4.828, 0.681, 13.701], [9.495, 2.311, 9.988], [3.076, 2.492, 6.386], [6.011, 1.743, 14.18], [9.858, 6.573, 11.342], [6.43, 4.784, 9.031], [10.271, 9.015, 10.719], [9.149, 4.119, 8.044], [6.474, 4.634, 13.209], [2.651, 0.53, 7.922], [4.832, 8.528, 13.196], [9.586, 7.378, 7.03], [9.504, 0.503, 5.605], [8.792, 3.213, 5.605], [6.974, 1.133, 5.415], [1.504, 5.638, 12.309], [6.045, 9.573, 6.76], [3.419, 3.41, 10.412], [5.433, 1.809, 7.302], [8.686, 4.574, 6.55], [10.504, 5.933, 14.264], [8.27, 1.894, 10.944], [0.226, 6.546, 12.761], [1.196, 0.878, 8.556], [5.803, 3.123, 13.326], [10.424, 8.464, 6.133], [11.007, -0.261, 18.777], [9.322, 6.595, 16.999], [2.214, 2.061, 20.769], [7.488, 8.663, 20.35], [11.024, 0.682, 22.615], [4.106, 3.288, 20.322], [5.715, 9.815, 20.466], [9.35, 4.592, 20.551], [9.342, 6.112, 19.0], [11.084, 3.533, 20.19], [10.999, 8.762, 20.369], [5.626, 0.517, 18.882], [7.524, 4.461, 24.004], [10.617, 1.508, 15.16], [5.775, 8.413, 24.368], [6.877, 2.234, 18.627], [5.775, 7.045, 22.898], [2.488, 4.533, 20.06], [4.02, 3.21, 22.418], [7.524, 5.928, 22.609], [11.027, 3.21, 22.421], [11.023, 4.459, 24.007], [4.022, 0.681, 22.613], [7.395, 3.242, 16.98], [5.771, 3.163, 24.369], [2.276, 8.409, 24.37], [1.682, 3.793, 15.714], [11.023, 5.929, 22.614], [7.841, 4.618, 18.608], [2.276, 3.162, 24.381], [2.273, 0.352, 24.43], [9.274, 0.356, 24.429], [2.23, 9.819, 20.67], [9.27, 5.607, 24.428], [7.531, 3.208, 22.421], [5.775, 0.354, 24.422], [4.026, 1.952, 18.836], [5.774, 1.794, 22.897], [7.531, 8.458, 22.415], [2.308, 0.702, 19.203], [2.273, 7.044, 22.895], [2.273, 5.606, 24.428], [9.274, 7.046, 22.896], [2.133, 6.196, 18.872], [5.814, 2.121, 20.827], [9.255, 9.833, 20.617], [9.262, 9.807, 13.264], [2.304, 7.279, 20.715], [11.024, 9.706, 24.001], [4.05, 8.473, 20.297], [5.606, 9.853, 17.131], [5.786, 7.341, 20.805], [4.026, 5.93, 22.613], [7.526, 9.709, 24.0], [11.026, 8.458, 22.414], [7.555, 10.133, 18.785], [7.492, 3.441, 20.253], [9.257, 7.325, 20.754], [2.273, 1.797, 22.904], [9.276, 1.798, 22.902], [4.023, 9.706, 24.0], [9.279, 3.164, 24.379], [0.991, 2.324, 18.506], [11.023, 7.414, 18.89], [4.023, 4.458, 24.005], [7.527, 0.68, 22.61], [9.229, 2.104, 20.452], [5.776, 5.606, 24.431], [9.277, 8.412, 24.371], [5.992, 6.113, 18.377], [4.023, 8.458, 22.413], [7.507, 7.249, 18.882], [9.266, 1.288, 13.861], [2.459, 9.602, 15.026], [6.135, 7.731, 16.603], [10.724, 2.884, 16.707], [0.705, 8.12, 12.96], [10.971, 4.846, 18.58], [8.304, 7.201, 14.077], [6.233, 2.141, 15.719], [9.072, 1.853, 17.42], [9.129, 3.958, 16.137], [2.428, 0.708, 16.701], [6.152, 8.966, 16.418], [6.5, 5.119, 16.625], [7.44, 8.827, 13.626], [6.766, 9.504, 15.363], [9.233, 0.656, 19.026], [1.759, 5.69, 15.282], [4.143, 6.926, 18.81], [7.315, 0.82, 13.726], [5.571, 4.568, 19.751], [2.317, 6.443, 16.923], [3.816, 9.898, 18.804], [2.44, -0.108, 15.864], [8.354, 5.854, 15.534]]}, "run_times": ["melt and quench of 2 cells with the learned potential PET-MAD, 64 runs (168 atoms): 2,251 to 5,944 s each on 4 vCPUs (AMD EPYC, Intel Xeon).", "r²SCAN relaxation, 119 runs (168 atoms): 182 to 920 s each on 16 vCPUs (AMD EPYC, Intel Xeon).", "HSE06 single point, 4 runs (168 atoms): 528 to 928 s each on 16 vCPUs (AMD EPYC, Intel Xeon)."]}